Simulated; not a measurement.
{"formula": "Ba3NF3", "space_group": "P2_1/m", "property": "refractive index and optical absorption", "method": {"name": "r²SCAN by independent particles, moved to HSE06's gap, without excitons, local fields, phonons or spin–orbit coupling", "program": "dft", "known_error": "In our tests on 54 crystals with direct gaps over 1.2 eV, it missed the refractive index measured below the gap by 3% on average, while Abbe numbers were about a quarter too high, and absorption near the edge was often only half the measured."}, "notes": ["The onsets share the error of HSE06's gap. In our tests on 150 semiconductors to which it gave 1 to 4 eV, HSE06 missed the measured gap by 0.3 eV on average, and was up to about 1 eV too narrow in ionic ones.", "Coordinates of k are in the reciprocal axes of the conventional cell.", "The remaining notes are on the crystal's structure and ground state.", "The gap in r²SCAN is typically 20 to 30% too narrow, by our tests."], "structure": {"cell": {"a": 7.602, "b": 4.052, "c": 10.602, "beta": 102.14}, "sites": [["Ba", "2e", 0.0831, 0.25, 0.3677], ["Ba", "2e", 0.2247, 0.25, 0.9244], ["Ba", "2e", 0.5933, 0.25, 0.3453], ["N", "2e", 0.1675, 0.25, 0.657], ["F", "2e", 0.0103, 0.25, 0.108], ["F", "2e", 0.5544, 0.25, 0.0977], ["F", "2e", 0.6478, 0.25, 0.6053]], "relaxed_in": "r²SCAN", "starting_structure": "a calculated one from the Alexandria database"}, "values": {"refractive_index_at_long_wavelengths": 1.91, "electronic_permittivity": 3.64, "refractive_index_at_589_nm": 2.03, "refractive_index_at_589_nm_by_polarisation": {"at 33° from c": 2.0, "at 45° from a": 2.02, "along b": 2.05}, "birefringence_at_long_wavelengths": 0.034, "birefringence_at_589_nm": 0.05, "abbe_number": null, "onset_of_direct_absorption_at_1_per_μm_eV": 2.64, "onset_above_band_gap_eV": 0.36, "onset_of_direct_absorption_at_10_per_μm_eV": 3.08, "direct_absorption_at_589_nm_per_μm": 0, "efficiency_of_an_ideal_solar_cell_0.5_μm_thick_by_direct_absorption_percent": 8.0}, "ground_state": {"method": "r²SCAN", "program": "dft", "energy_above_hull_meV_per_atom": 41, "magnetic_order": "none"}, "notes_on_the_results": {"notes": ["Every transition is moved up by 0.71 eV, which makes the least direct gap 2.63 eV, as in HSE06. The band gap in HSE06 is 2.27 eV, and without phonons nothing is absorbed between the two.", "The transition across r²SCAN's least direct gap, at the zone-boundary point k = (0, 0, 0.5), is weak: its Kane energy 2|p|²/m is 0.33 eV, as a mean over polarisations. The first transition at that point whose mean Kane energy is 1 eV or more lies 2.44 eV higher.", "Some polarisation reaches 1 per μm at 2.63 eV, and at 2.84 eV all of them do, a spread of 0.22 eV. The first polarisation lies along b and the last nearly perpendicular to the bc plane, 90° apart.", "Up to 10 eV, the mean ε₂, smoothed, has peaks of 3.0 at 3.5 eV, 2.5 at 6.8 eV and 2.9 at 8.0 eV.", "The mean index rises by 0.1548 from 656 to 486 nm, for an Abbe number of 6.6, which doesn't count, since the crystal absorbs at or near those wavelengths.", "Sunlight (AM1.5G) offers 9.4 mA/cm² above the band gap of 2.27 eV, of which a film 500 nm thick on a mirror, with no reflection at its front, absorbs 4.4 by direct transitions. With only the radiative loss of a perfect absorber with that gap, a film's efficiency would be 8.0%. With so indirect a gap a real film also absorbs with a phonon's help, as silicon does, and could be far more efficient."]}, "run_times": {"this_property": ["HSE06 single point with band energies (14 atoms, 30 k-points, bands at 9 k-points): 26 s on 16 vCPUs (AMD EPYC).", "r²SCAN single point with independent-particle optics, 2 runs (14 atoms, 60 k-points): 23 s (1 k-point for the optics, 54 empty bands) and 17 min (90 empty bands) on 4 vCPUs (AMD EPYC).", "Together these used 77 vCPU-minutes."]}}